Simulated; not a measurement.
{"formula": "Ni5Zn2Al", "space_group": "I4/mmm", "property": "surface energy and work function", "of": {"face": "(0 0 1)", "terminations": ["2 Zn, with 2 Ni at 1.63 Å beneath it as cut", "2 Ni, with NiAl at 1.59 Å beneath it as cut"]}, "method": {"name": "r²SCAN on a slab", "program": "dft", "known_error": "In our r²SCAN tests, work functions were 0.2 eV too low on average and up to 0.7 (37 faces of 16 crystals), and five elements' mean surface energies within 21% of measurement; compounds' are untested."}, "notes": ["The slab has no spin, so any moment that Ni would take up at the face is left out.", "The surface stress is rough: in our test on one face of a metal, it went from 0.8 to 1.9 N/m with the mesh and the thickness.", "The cut breaks 57.3 Ni–Zn (2.47 to 2.49 Å) bonds per nm², for the two new faces together.", "The slab's two sides differ, so its energy and stress are their means, and any pair of numbers is in the order of the terminations.", "The slab is bare and stoichiometric. A learned potential (PET-OMat) chose its cut and starting positions, from which r²SCAN relaxed it, with its middle held. A reconstruction may have been missed, and no other thickness was tried."], "values": {"mean_surface_energy_J_per_m2": 2.11, "work_function_eV": [3.8, 4.8], "mean_tensile_surface_stress_averaged_over_directions_N_per_m": 2.3, "outer_atoms_move_out_from_slab_middle_A": [{"Zn": -0.05}, {"Ni": -0.05}]}, "structure": {"cell": {"a": 3.738, "c": 12.897}, "sites": [["Ni", "2a", 0, 0, 0], ["Ni", "8g", 0, 0.5, 0.1234], ["Zn", "4e", 0, 0, 0.2491], ["Al", "2b", 0, 0, 0.5]], "relaxed_in": "r²SCAN", "starting_structure": "a calculated one from the Alexandria database", "slab": {"atoms": 16, "thickness_A": 12.9, "surface_cell": {"a": 3.74, "b": 3.74, "gamma": 90.0}}}, "ground_state": {"method": "r²SCAN", "program": "dft", "energy_above_hull_meV_per_atom": 30, "magnetic_order": "none"}, "notes_on_the_results": {"notes": ["Another cut of this face gives 2.09 J/m²."]}, "run_times": {"this_property": ["The learned potential PET-OMat, first guess at the structure, which DFT may not use (8 atoms): 11 s on 4 vCPUs (AMD EPYC).", "The learned potential PET-OMat, screening and relaxations of candidate slabs, 3 runs (at most 112 atoms): from 29 s (1 face) to 2.0 min (14 faces) on 16 vCPUs (Intel Xeon), summing to 3.1 min.", "r²SCAN relaxation in a fixed cell, 6 runs (cell with vacuum): from 12 s (16 atoms, 100 k-points, 4 steps) to 2.4 min (48 atoms, 30 k-points, 4 steps) on 16 vCPUs, summing to 7.0 min.", "r²SCAN single point, 8 runs: from 22 s (16 atoms, 11×11×11 k-mesh) to 2.9 min (24 atoms, 120 k-points, cell with vacuum) on 16 vCPUs, summing to 11 min.", "r²SCAN single point, 3 runs: from 51 s (16 atoms, 225 k-points, cell with vacuum) to 1.9 min (8 atoms, 2,280 k-points) on 4 vCPUs (Intel Xeon), summing to 3.8 min.", "Together these used 5.9 vCPU-hours.", "These runs were for 6 cuts of its faces together."]}}